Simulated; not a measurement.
{"formula": "Rb4OSe", "space_group": "Fddd", "property": "effective masses", "method": {"name": "r²SCAN+rVV10 without spin–orbit coupling or phonons, as the bare bands' conductivity masses, averaged over each edge's carriers at 300 K", "program": "The DFT code and BoltzTraP2 26.3.1", "known_error": "We have no test on bands as narrow as its holes', whose masses depend strongly on the functional, and whose real carriers often hop as small polarons, while in our tests the electrons' masses of 12 semiconductors were 8% off HSE06's."}, "notes": ["A carrier's mass is the harmonic mean over directions.", "The distance to the next band is the least at one k-point, among the states within 0.1 eV of the edge.", "Coordinates of k are in the reciprocal axes of the conventional cell.", "The remaining notes are on the crystal's structure and ground state.", "The gap in r²SCAN+rVV10 is typically 20 to 30% too narrow, by our tests."], "caution": "Some of these results are doubtful; see the notes after them.", "values": {"electron_mass_mₑ": 0.34, "electron_masses_by_direction_mₑ": {"along a": 0.33, "along c": 0.33, "along b": 0.36}, "electron_density_of_states_mass_mₑ": 0.34, "effective_density_of_conduction_states_at_300_K_per_cm3": 4.9e+18, "conduction_bottom_at": "Γ", "distance_to_the_next_conduction_band_eV": 1.12, "hole_mass_mₑ": 18, "hole_masses_by_direction_mₑ": {"along b": 12, "along a": 20, "along c": 25}, "hole_density_of_states_mass_mₑ": 19, "effective_density_of_valence_states_at_300_K_per_cm3": 2.1e+21, "valence_top_at": "near k = (0, 0, 0.75)", "distance_to_the_next_valence_band_eV": 0.0}, "structure": {"origin_choice": 2, "cell": {"a": 9.954, "b": 11.358, "c": 14.289}, "sites": [["Rb", "32h", 0.088, 0.3746, 0.501], ["O", "8a", 0.125, 0.125, 0.125], ["Se", "8b", 0.125, 0.125, 0.625]], "relaxed_in": "r²SCAN+rVV10", "starting_structure": "a calculated one from the Alexandria database"}, "ground_state": {"method": "r²SCAN+rVV10", "program": "dft", "energy_above_hull_meV_per_atom": 74, "magnetic_order": "none"}, "notes_on_the_results": {"notes": ["HSE06 puts the valence top at Γ, so the holes' masses may differ from these."]}, "run_times": {"this_property": ["r²SCAN+rVV10 single point with band energies, 5 runs (12 atoms, 3×3×3 k-mesh): from 5 s (bands at 32 k-points) to 24 s (bands at 320 k-points) on 16 vCPUs, summing to 84 s.", "r²SCAN+rVV10 single point with band energies (12 atoms, 3×3×3 k-mesh, bands at 9 k-points): 13 s on 4 vCPUs (Intel Xeon).", "BoltzTraP2, band interpolation and Boltzmann transport (12 atoms, 7 bands, 190 irreducible k-points): 10 s on 4 vCPUs (AMD EPYC).", "Together these used 24 vCPU-minutes."]}}